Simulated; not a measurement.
{"formula": "Li2GeO3", "space_group": "Cmc2_1", "property": "the electronic permittivity and Born charges in a chosen functional, on the same structure", "method": {"name": "the electrons' response, starting from the crystal as relaxed in r²SCAN", "program": "our DFT code", "settings": {"functional": "pbesol"}, "run_in": "PBEsol", "as_run": ["Our DFT code calculated the response to a field by perturbation theory in PBEsol, on the structure from r²SCAN."], "by_quantity": ["birefringence: PBEsol, on the structure from r²SCAN, of the electrons alone, at long wavelengths; in size", "electronic permittivity: PBEsol, on the structure from r²SCAN", "refractive index: PBEsol, on the structure from r²SCAN, of the electrons alone, at long wavelengths"], "in_general": "Perturbation theory in the chosen functional, with no U, gives the electrons' response to a uniform field, with local fields and exchange and correlation. The structure and magnetic order stay the ground state's, so a difference between functionals is the electrons' alone. Against about 20 crystals' measurements, the mean permittivity in PBEsol was typically 10% high, in r²SCAN 4% high and in HSE06 2% off, more at narrow gaps. Our DFT code, or in a repeat VASP, gives the permittivity and the Born charges, and our own scripts impose the crystal's symmetry and the charges' sum rule, and take square roots for the indices."}, "notes": ["Our DFT code calculated the response to a field by perturbation theory in PBEsol, on the structure from r²SCAN."], "values": {"electronic_permittivity_in_PBEsol": 3.05, "refractive_index_in_PBEsol": 1.746, "birefringence_in_PBEsol": 0.044}, "structure": {"cell": {"a": 9.583, "b": 5.449, "c": 4.852}, "sites": [["Li", "8b", 0.1755, 0.158, 0], ["Ge", "4a", 0, 0.3209, 0.4912], ["O", "4a", 0, 0.3654, 0.862], ["O", "8b", 0.1532, 0.1814, 0.3973]], "relaxed_in": "r²SCAN", "starting_structure": "a measured one from the Crystallography Open Database"}, "notes_on_the_results": {"notes": ["Electronic permittivity ε∞, with the ions held: 2.99 along a, 3.00 along b and 3.15 along c, with a mean of 3.05. Well below the gap and above the vibrations, the mean gives a refractive index of 1.746, and the birefringence is 0.044.", "Born charges in e, as means over directions: Li +1.04, Ge +3.03 (principal values +2.74, +3.00 and +3.34), O1 −1.83 (principal values −2.77, −1.56 and −1.15), O2 −1.64 (principal values −2.03, −1.47 and −1.43)."]}, "run_times": {"this_calculation": ["Our DFT code, PBEsol single point (12 atoms, 96 k-points): 5 s on 4 vCPUs (Intel Xeon).", "Our DFT code, PBEsol DFPT permittivity and Born charges with their ground state (12 atoms, 96 k-points, 384-point k-mesh for the field's response in a reduced basis): 2.2 min on 4 vCPUs (Intel Xeon).", "Together these used 9.3 vCPU-minutes."]}}